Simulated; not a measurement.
{"defect": "a vacancy of O", "place": "6.3 Å from the electrode's outer plane at interface 1, in the orthorhombic Hf₀.₅Zr₀.₅O₂", "stack": "orthorhombic Hf₀.₅Zr₀.₅O₂ between TiN(111) electrodes with 5.6 more O per nm²", "series": ["A vacancy of O (4-fold in the interior), in a stack of orthorhombic Hf₀.₅Zr₀.₅O₂ between TiN(111) electrodes with 5.6 more O per nm², by its depth"], "model": "The clean cell has 374 atoms and an area of 160 Å², with sides of 15.2 and 10.5 Å. It repeats the electrode and the oxide with no vacuum, so it's a shorted capacitor with two interfaces, whose outer planes of metal are 18.1 Å apart. The electrode is 7 atomic planes of rock-salt TiN(111), ending in Ti. It's strained by +1.6% and +1.3% in the plane, to fit the oxide, which has r²SCAN's lattice. The oxide has 9 O atoms beyond its formula for each interface. Its interior is polarised across the layers, from interface 2 towards interface 1, and its planes of Hf and Zr alternate. From interface 1 to 2, its planes of 12 cations have 20, 24, 25, 24, 24, 24 and 21 O atoms before, between and after them. The oxide's first layer at interface 1 is polarised the other way, which makes a head-to-head wall about 5 Å in, with an extra O atom. The learned potential PET-MAD annealed its faces from 2200 K, with springs that kept the electrode whole and the layers from mixing. r²SCAN took the lowest of 3 such stacks, tried 14 local disturbances on it (none of the last round lowered it by over 0.06 eV), and relaxed its atoms and period. It is one model, and a real interface has many structures. The Zr atoms at the head-to-head wall can trap electrons, which then count in the charge state of a defect beside them.", "method": "Plane-wave PAW DFT, with waves that fade out about a cutoff of 510 eV and end at 561, a shifted 2×2×1 k-mesh and 0.2 eV of Gaussian smearing, extrapolated to none. The meta-GGA r²SCAN and the screened hybrid HSE06 each relaxed all the atoms, and the meta-GGA LAK is a single point on r²SCAN's structures. Each functional's last run had a search for lower electronic states, and a free spin unless a note says otherwise. A hybrid gives the oxide the widest gap of these, and is the least suited to the metal. The learned potential PET-MAD relaxed 17 starts at this site. r²SCAN relaxed 3 of the resulting forms and the unrelaxed site, and then the lowest with its ions moved as for a higher and a lower charge. HSE06 began from r²SCAN's lowest, from any near rival of another charge, from the unrelaxed site, and with those moves if a level lay near the Fermi level. Before r²SCAN's lowest form was chosen, another learned potential relaxed 64 distortions of the best so far, and r²SCAN relaxed 2 of the new forms that it gave. The lattice is the clean stack's. Every formation energy includes r²SCAN's step to a 4×4×1 mesh, which is −0.00 eV. The oxide's band edges are its bulk's in the same functional, lined up by the potential at its inner atoms. The cell is neutral, so any charge on the defect comes from the electrodes, whose Fermi level sets it. Every value is for this cell's 6.3 × 10¹³ defects per cm², with no correction to a lone defect. Inside the oxide that density favours smaller charges, lowers a positive defect's levels and raises a negative one's. No value has vibrations or temperature.", "known_errors": "Against 10 measured barriers for electrons, in stacks with stoichiometric interfaces, HSE06 was 1.34 eV off on average (42% of their size), mostly too low. That failed our check, as it did no better between like cases than predicting no change. Against 8 measured barriers for electrons, in stacks with oxidised interfaces, HSE06 was 0.80 eV off on average (25% of their size), mostly too low. That failed our check, as it did no better between like cases than predicting no change. A defect's shift of the barrier had the measured sign in 9 of 9 cases in HSE06, as a median over sites, though 7 of those medians were under 0.1 eV. No formation energy or size of a shift was checked. Where this model's barriers differ from a real gate's, a defect inside the oxide can take another charge there, and its energy differs by about its charge times that. In r²SCAN, doubling the cell's area (at one k-point) lowered the formation energies of charged defects inside the oxide by 0.07 to 0.21 eV in HfO₂ (four cases, averaging 3.5% of their mean size) and by 0.4 to 0.5 eV in SiO₂ (three, 23%). It moved two in amorphous Al₂O₃ by −0.1 and +0.7 eV, the second of which had rebuilt the small cell's glass, and two at an interface by up to 0.06 eV. A harder search, from other random starts, agreed within 0.02 eV in 22 of 23 sampled cases, and lowered one O vacancy in a glass by 1.4 eV (23%). Both used only PET-MAD. Further starts from another learned potential lowered 5 of 50 cases by over 0.1 eV, by a median of 0.4 eV (19%) and up to 4.8, and the method says whether this case had those. No search annealed, so a lower form can still be missed, above all in a glass.", "notes": ["In LAK and r²SCAN the oxide's inner atoms hold a little charge at the Fermi level, in the tails of the electrode's states or in states of their own.", "In HSE06 charge 0 is only 0.08 eV higher.", "The clean oxide has filled states of its own in its gap, 1.1 eV under the Fermi level in r²SCAN.", "With a free spin HSE06 makes a false magnet of this electrode (0.19 μB on its average atom), which its values here include.", "In HSE06 the spins of far atoms differ from the clean stack's, which adds noise to that energy."], "conventions": "A formation energy exchanges atoms with O₂ molecules. Edges and peaks count from the Fermi level, and the near atoms' places from the defect, with z rising through the oxide from interface 1 to 2. The barrier runs from the Fermi level to the oxide's conduction edge, and HSE06's is for its own relaxed stack. The bands' shift fades towards a far electrode because the two are shorted. A peak is one in the density of Kohn–Sham states on the oxide's atoms near the defect, between −5 and +2.8 eV, and isn't a charge transition level. An orbital of both spins that lay wholly on those atoms would count as two states. The defect's charge state counts from the clean site, and is inferred from the count of electrons, the spin and the electrode's gain of Bader electrons, where those agree. Other charge states are given if they were found within 0.7 eV in r²SCAN, or 0.35 in HSE06. The electrode's gain is a tenth to four fifths of the charge, since the oxide's polarisation offsets part of it, and its outer layer can take part. The energy of moving this site's O atom elsewhere is the vacancy's formation energy plus that of the O in its new place, in a separate cell with r²SCAN's structure, so the two don't interact. A negative scavenging energy means that the electrode's interior would take it. An O that is added at the interface often takes another's site and pushes that one along it or into the oxide, so its energy depends on this model's structure.", "the_site_in_the_clean_stack_in_r²SCAN": [{"atom": "O212", "bonds_angstrom": ["Zr 2.11", "Hf 2.12", "Hf 2.25", "Zr 2.38"], "bader_charge": -1.36}], "formation_energy_eV": {"HSE06": 6.02, "LAK": 5.87, "r²SCAN": 6.17}, "inferred_charge_state": {"HSE06": "−2", "LAK": "−2", "r²SCAN": "−2"}, "other_charge_states_found_eV_higher": {"HSE06": {"−1": 0.13, "0": 0.08}, "LAK": {"0": 0.32, "−1": 0.16}, "r²SCAN": {"0": 0.13}}, "scavenging_energies_eV": {"between the electrode's inner atoms": {"HSE06": 7.1, "LAK": 7.34, "r²SCAN": 7.3}, "in a vacancy of N that the electrode already has": {"HSE06": 1.57, "LAK": 1.03, "r²SCAN": 1.23}}, "electron_barrier_of_the_clean_interface_eV": {"HSE06": 0.48, "LAK": 0.12, "r²SCAN": 0.15}, "agreement_of_the_functionals": {"formation_energy": "the same sign in all, with a spread of 0.30 eV, or 5% of its mean size"}, "relaxed_structure": {"HSE06": {"bonds_angstrom": {"Zr200": {"O188": 2.12, "O174": 2.13, "O224": 2.2, "O209": 2.33, "O151": 2.35, "O176": 2.51, "O187": 2.52, "Hf234": 3.41}, "Hf232": {"O219": 2.08, "O246": 2.12, "O220": 2.12, "O248": 2.16, "O256": 2.17, "O209": 2.17}, "Hf234": {"O223": 2.05, "O248": 2.12, "O222": 2.12, "O207": 2.15, "O257": 2.2, "O244": 2.29, "Zr200": 3.41}, "Zr195": {"O219": 2.02, "O207": 2.09, "O176": 2.12, "O184": 2.27, "O181": 2.28, "O218": 2.4}}, "distances_across_the_vacancy_angstrom": {"Hf232–Zr195": {"now": 3.41, "clean": 3.46}, "Hf232–Hf234": {"now": 3.52, "clean": 3.47}, "Zr200–Hf232": {"now": 3.34, "clean": 3.49}, "Hf234–Zr195": {"now": 3.48, "clean": 3.5}, "Zr200–Hf234": {"now": 3.41, "clean": 3.61}, "Zr200–Zr195": {"now": 3.69, "clean": 4.04}}, "new_bonds_between_host_atoms_angstrom": {"O176–Zr200": 2.51, "O223–Zr271": 2.74}, "broken_bonds_angstrom": {"Zr200–O223": 3.37}, "largest_move_of_a_host_atom_angstrom": {"within 5 Å": 0.94, "beyond": 0.18}, "near_atoms_angstrom": {"Zr200": [1.19, 1.04, -1.03], "Hf232": [-1.21, 1.14, 1.28], "Hf234": [1.13, -1.48, 1.26], "Zr195": [-1.56, -1.42, -0.95], "O176": [-0.31, -0.46, -2.37], "O219": [-2.32, -0.52, 0.69], "O248": [0.11, -0.09, 2.48], "O209": [-0.23, 2.58, -0.03], "O207": [-0.2, -2.66, 0.05], "O224": [1.95, 1.9, 0.84], "O174": [0.18, 2.08, -2.59], "O223": [3.06, -0.82, 1.06], "O184": [-2.64, 0.14, -2.2], "O220": [-2.76, 2.18, 0.27], "O188": [3.3, 0.87, -0.93], "O151": [2.2, -0.06, -2.85], "O246": [-0.31, 2.55, 2.57], "O244": [-0.27, -2.74, 2.57], "O256": [-2.27, 0.63, 3.09], "O222": [2.17, -3.22, 0.62], "O218": [-2.75, -3.09, 0.28], "O257": [2.03, -2.02, 3.19], "O187": [2.45, 2.82, -2.3], "O181": [-2.46, -2.64, -2.64]}}, "r²SCAN": {"bonds_angstrom": {"Zr200": {"O188": 2.13, "O174": 2.14, "O224": 2.21, "O209": 2.32, "O151": 2.35, "O176": 2.48, "O187": 2.5, "Hf234": 3.43}, "Hf232": {"O219": 2.08, "O246": 2.11, "O220": 2.12, "O256": 2.16, "O248": 2.17, "O209": 2.17}, "Hf234": {"O223": 2.05, "O248": 2.11, "O222": 2.11, "O207": 2.14, "O257": 2.19, "O244": 2.29, "Zr200": 3.43}, "Zr195": {"O219": 2.03, "O207": 2.09, "O176": 2.12, "O181": 2.29, "O184": 2.29, "O218": 2.43, "O172": 2.75}}, "distances_across_the_vacancy_angstrom": {"Hf232–Zr195": {"now": 3.41, "clean": 3.46}, "Hf232–Hf234": {"now": 3.52, "clean": 3.47}, "Zr200–Hf232": {"now": 3.33, "clean": 3.49}, "Hf234–Zr195": {"now": 3.47, "clean": 3.5}, "Zr200–Hf234": {"now": 3.43, "clean": 3.62}, "Zr200–Zr195": {"now": 3.67, "clean": 4.02}}, "new_bonds_between_host_atoms_angstrom": {"O176–Zr200": 2.48, "O223–Zr271": 2.74}, "broken_bonds_angstrom": {"Zr200–O223": 3.39}, "largest_move_of_a_host_atom_angstrom": {"within 5 Å": 0.91, "beyond": 0.17}}}, "other_minima_without_the_electronic_search": {"HSE06": [{"eV_higher": 0.08}, {"eV_higher": 0.13, "spin_in_the_oxide_muB": 0.9}], "r²SCAN": [{"eV_higher": 0.1, "spin_in_the_oxide_muB": 0.9}]}, "electrons": {"HSE06": {"oxide_edges_nearest_the_defect_in_the_clean_stack_eV": {"valence": -4.91, "conduction": 0.65}, "those_edges_as_the_layer_of_defects_shifts_them_eV": {"valence": -4.71, "conduction": 0.86}, "peaks_that_it_adds_in_that_gap": [{"eV": -1.74, "state": "filled", "states_on_the_near_atoms": 1.8, "mostly_on": ["Zr200", "Hf234", "Hf232", "Zr195"]}, {"eV": -0.74, "state": "filled", "states_on_the_near_atoms": 1.2, "mostly_on": ["Zr200", "Hf234"]}], "bader_electrons_gained_by_the_electrode": -0.91, "bader_charges": {"Zr200": 1.92, "Hf232": 2.21, "Hf234": 2.38, "Zr195": 2.4}, "their_changes_from_the_clean_stack": {"Zr200": -0.8, "Hf232": -0.56, "Hf234": -0.4, "Zr195": -0.12}, "spin_on_the_near_atoms_muB": 0.0, "shift_of_the_oxide's_bands_eV_by_distance_from_that_interface": {"4 Å": 0.15, "7 Å": 0.21, "10 Å": 0.23, "12 Å": 0.19, "15 Å": 0.12}}, "LAK": {"oxide_edges_nearest_the_defect_in_the_clean_stack_eV": {"valence": -4.27, "conduction": 0.31}, "those_edges_as_the_layer_of_defects_shifts_them_eV": {"valence": -4.05, "conduction": 0.53}, "peaks_that_it_adds_in_that_gap": [{"eV": -1.57, "state": "filled", "states_on_the_near_atoms": 1.7, "mostly_on": ["Zr200", "Hf234", "Hf232", "Zr195"]}, {"eV": -0.56, "state": "filled", "states_on_the_near_atoms": 1.2, "mostly_on": ["Zr200", "Hf234"]}], "bader_electrons_gained_by_the_electrode": -0.78, "bader_charges": {"Zr200": 1.91, "Hf232": 2.17, "Hf234": 2.39, "Zr195": 2.39}, "their_changes_from_the_clean_stack": {"Zr200": -0.79, "Hf232": -0.61, "Hf234": -0.4, "Zr195": -0.12}, "spin_on_the_near_atoms_muB": 0.0, "shift_of_the_oxide's_bands_eV_by_distance_from_that_interface": {"4 Å": 0.16, "7 Å": 0.22, "10 Å": 0.24, "12 Å": 0.19, "15 Å": 0.11}}, "r²SCAN": {"oxide_edges_nearest_the_defect_in_the_clean_stack_eV": {"valence": -4.12, "conduction": 0.33}, "those_edges_as_the_layer_of_defects_shifts_them_eV": {"valence": -3.91, "conduction": 0.54}, "peaks_that_it_adds_in_that_gap": [{"eV": -1.4, "state": "filled", "states_on_the_near_atoms": 1.7, "mostly_on": ["Zr200", "Hf232", "Hf234", "Zr195"]}, {"eV": -0.44, "state": "filled", "states_on_the_near_atoms": 1.2, "mostly_on": ["Zr200", "Hf234"]}], "bader_electrons_gained_by_the_electrode": -0.74, "bader_charges": {"Zr200": 1.9, "Hf232": 2.19, "Hf234": 2.31, "Zr195": 2.34}, "their_changes_from_the_clean_stack": {"Zr200": -0.77, "Hf232": -0.54, "Hf234": -0.42, "Zr195": -0.13}, "spin_on_the_near_atoms_muB": 0.0, "shift_of_the_oxide's_bands_eV_by_distance_from_that_interface": {"4 Å": 0.16, "7 Å": 0.21, "10 Å": 0.23, "12 Å": 0.19, "15 Å": 0.11}}}, "run_times": ["search of the defect's forms with the learned potential PET-MAD, 5 runs (373 to 375 atoms): 249 to 1,255 s each on 16 vCPUs (AMD EPYC, Intel Xeon).", "relaxation with r²SCAN, 19 runs (373 to 375 atoms): 123 to 4,376 s each on 32 vCPUs (AMD EPYC, AMD EPYC 9755).", "single point with r²SCAN, 14 runs (373 to 375 atoms): 703 to 2,286 s each on 32 vCPUs (AMD EPYC, AMD EPYC 9755, Intel Xeon).", "relaxations with a learned potential, and not DFT, 5 runs (373 to 375 atoms): 10 to 13 s each on one shared H100.", "single point with HSE06, 4 runs (374 to 375 atoms): 134 to 2,319 s each on one H200.", "relaxation with HSE06 (374 atoms): 435 s on one H200.", "relaxation with HSE06, 5 runs (373 atoms): 306 to 691 s each on one H100.", "single point with HSE06, 6 runs (373 to 375 atoms): 145 to 669 s each on one H100.", "single point with LAK, 8 runs (373 to 375 atoms): 1,137 to 3,280 s each on 32 vCPUs (AMD EPYC, AMD EPYC 9755).", "survey of an interstitial's places with the learned potential PET-MAD, 2 runs (375 atoms): 281 to 320 s each on 16 vCPUs (AMD EPYC, Intel Xeon).", "single point with PBEsol, 5 runs (373 to 375 atoms): 508 to 1,277 s each on 32 vCPUs (AMD EPYC)."]}